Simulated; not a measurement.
{"formula": "Pb2In(PO4)(P2O7)", "space_group": "P2_1/c", "property": "electric field gradients and quadrupole couplings", "method": {"name": "r²SCAN", "program": "dft", "known_error": "In our tests on 74 crystals, 83 quadrupole couplings of various elements lay typically 10% from the measured ones, and within 25% four times in five, though small ones can be far off."}, "notes": ["The gradients are for atoms at rest. Vzz is the tensor's principal value of largest size. A coupling is the size of eQVzz/h, for the isotope's tabulated quadrupole moment Q (Stone, IAEA, INDC(NDS)-0833, 2021). A site's number counts its element's sites in the structure's order.", "Spin–orbit coupling is left out, which can move the gradients at and beside Pb and In. In our tests it moved some heavy elements' by next to nothing, and Bi's in Bi₂Se₃ by over half.", "We haven't compared a gradient at Pb1 and Pb2 with measurement, so the known error doesn't cover it.", "The remaining notes are on the crystal's structure and ground state.", "The gap in r²SCAN is typically 20 to 30% too narrow, by our tests.", "With spin–orbit coupling a gap in r²SCAN is usually too narrow, so it needn't be nearer the real one than the gap without."], "caution": "Some of these results are doubtful; see the notes after them.", "values": {"sites": {"Pb1": {"Vzz_1e21_V_per_m2": 18.7, "asymmetry": 0.97}, "Pb2": {"Vzz_1e21_V_per_m2": 18.9, "asymmetry": 0.74}, "In": {"Vzz_1e21_V_per_m2": 8.32, "asymmetry": 0.16, "Vzz_axis": "towards a neighbouring O", "isotope": "115In", "quadrupole_coupling_size_MHz": 155, "highest_NQR_line_MHz": 25.8}, "P1": {"Vzz_1e21_V_per_m2": 5.44, "asymmetry": 0.22}, "P2": {"Vzz_1e21_V_per_m2": 6.34, "asymmetry": 0.38}, "P3": {"Vzz_1e21_V_per_m2": 1.89, "asymmetry": 0.56}, "O1": {"Vzz_1e21_V_per_m2": 8.87, "asymmetry": 0.63, "isotope": "17O", "quadrupole_coupling_size_MHz": 5.49, "highest_NQR_line_MHz": 1.54}, "O2": {"Vzz_1e21_V_per_m2": 8.89, "asymmetry": 0.27, "isotope": "17O", "quadrupole_coupling_size_MHz": 5.5, "highest_NQR_line_MHz": 1.63}, "O3": {"Vzz_1e21_V_per_m2": 8.29, "asymmetry": 0.46, "isotope": "17O", "quadrupole_coupling_size_MHz": 5.13, "highest_NQR_line_MHz": 1.48}, "O4": {"Vzz_1e21_V_per_m2": 8.01, "asymmetry": 0.3, "isotope": "17O", "quadrupole_coupling_size_MHz": 4.96, "highest_NQR_line_MHz": 1.46}, "O5": {"Vzz_1e21_V_per_m2": 13.1, "asymmetry": 0.47, "isotope": "17O", "quadrupole_coupling_size_MHz": 8.1, "highest_NQR_line_MHz": 2.34}, "O6": {"Vzz_1e21_V_per_m2": 7.24, "asymmetry": 0.41, "isotope": "17O", "quadrupole_coupling_size_MHz": 4.48, "highest_NQR_line_MHz": 1.31}, "O7": {"Vzz_1e21_V_per_m2": 9.08, "asymmetry": 0.48, "isotope": "17O", "quadrupole_coupling_size_MHz": 5.62, "highest_NQR_line_MHz": 1.62}, "O8": {"Vzz_1e21_V_per_m2": 9.96, "asymmetry": 0.5, "isotope": "17O", "quadrupole_coupling_size_MHz": 6.16, "highest_NQR_line_MHz": 1.77}, "O9": {"Vzz_1e21_V_per_m2": 8.89, "asymmetry": 0.17, "isotope": "17O", "quadrupole_coupling_size_MHz": 5.5, "highest_NQR_line_MHz": 1.64}, "O10": {"Vzz_1e21_V_per_m2": 9.18, "asymmetry": 0.56, "isotope": "17O", "quadrupole_coupling_size_MHz": 5.68, "highest_NQR_line_MHz": 1.62}, "O11": {"Vzz_1e21_V_per_m2": 9.58, "asymmetry": 0.68, "isotope": "17O", "quadrupole_coupling_size_MHz": 5.93, "highest_NQR_line_MHz": 1.65}}}, "structure": {"cell": {"a": 6.635, "b": 7.07, "c": 20.062, "beta": 99.7}, "sites": [["Pb", "4e", 0.1665, 0.0272, 0.268], ["Pb", "4e", 0.1719, 0.1226, 0.5755], ["In", "4e", 0.4479, 0.6299, 0.6213], ["P", "4e", 0.0675, 0.1399, 0.9096], ["P", "4e", 0.3154, 0.6957, 0.4543], ["P", "4e", 0.3191, 0.5317, 0.2262], ["O", "4e", 0.0196, 0.1897, 0.4494], ["O", "4e", 0.1282, 0.5411, 0.6261], ["O", "4e", 0.1742, 0.6689, 0.9114], ["O", "4e", 0.1827, 0.6801, 0.251], ["O", "4e", 0.1846, 0.5063, 0.4649], ["O", "4e", 0.1883, 0.1439, 0.7028], ["O", "4e", 0.2166, 0.1792, 0.8608], ["O", "4e", 0.3934, 0.7337, 0.0257], ["O", "4e", 0.4093, 0.5993, 0.163], ["O", "4e", 0.4931, 0.5164, 0.7203], ["O", "4e", 0.4942, 0.6354, 0.42]], "relaxed_in": "r²SCAN", "starting_structure": "a calculated one from the Materials Project"}, "ground_state": {"method": "r²SCAN", "program": "dft", "energy_above_hull_meV_per_atom": 0, "magnetic_order": "none"}, "notes_on_the_results": {"notes": ["By Löwdin's projections, In's p orbital along the axis of Vzz holds 0.36 electrons, and the two across it 0.38 each on average. These counts move charge from anions to cations, so they compare only between sites with like neighbours, and to about 0.03 electron. In our tests an imbalance of under 0.2 electron followed the gradient poorly.", "Where the asymmetry is near 1, Vzz's sign and axis say little.", "The remaining notes are on the crystal's structure and ground state.", "The ground state's band edges weren't searched for again with spin–orbit coupling, so its gap with that may be too wide."]}, "run_times": {"this_property": ["r²SCAN single point with electric field gradients (68 atoms, 48 k-points): 37 s on 16 vCPUs (AMD EPYC).", "r²SCAN single point (68 atoms, 48 k-points): 52 s on 16 vCPUs (AMD EPYC).", "Together these used 24 vCPU-minutes."]}}